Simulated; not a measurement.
{"subject": "Segregation of Ti in place of Al to the coincidence interface of Al-terminated θ-CuAl2(001) with Ti(0001)", "series": ["Guests in place of Al at the coincidence interface of Al-terminated θ-CuAl2(001) with Ti(0001), in which the guest changes", "Ti in place of Al at the interfaces of CuAl2 (θ phase), in which the other material or the faces that meet changes"], "method": "Plane-wave PAW r²SCAN, at a cutoff of 450 eV, with no spin–orbit coupling, zero-point energy or entropy. The periodic cell has 150 sites and one guest for every 1.08 nm² of the interface, 8.5 Å from its images. Its size is fixed, and its second interface, whose atoms are held, is 12.4 Å away across the CuAl2. The learned potential PET-MAD proposed forms at the interface from 99 starts. r²SCAN relaxed 8 of those forms, mostly the likeliest to be lowest. The perfect crystal, in a cell of 96 sites, was searched likewise. Throughout, the perfect crystal included, the guest replaces one Al atom. It may prefer another sort of site, which isn't compared here. A guest beside a vacancy wasn't tried, and a large one may lie lower there. Nor was it tried on the sites of the Ti or inside that, where it may lie lower. Relaxations ran to 0.015 eV/Å, looser than the program's default, on 4 k-points with a Gaussian smearing of 0.25 eV. Each energy is a single point on 26 k-points, at a smearing of 0.15 eV, with a search for lower electronic states, extrapolated to no smearing. In those the program solves a few k-points and interpolates to the rest, which isn't its default, and the search's trials take a coarser mesh. The other cells' meshes are about as dense. The other methods are such single points on r²SCAN's lowest structures, scaled to their own volume of CuAl2: PBEsol (360 eV, lengths × 1.0011) and RPBE (360 eV, lengths × 1.0199). Neighbours are an element's atoms up to 1.25 times as far as its nearest. A Bader charge is left out where the program warned that the basins are ill-defined. A segregation energy is a form's energy less that of the guest's lowest form in the perfect crystal, so a negative one means that the interface binds it. Whether the guest would dissolve or precipitate isn't tested.", "known_errors": "In our tests on 6 cases at interfaces, twice the area moved the lowest segregation energy by 0.04 eV on average (8% of the mean size, and at most 0.11 eV), and the change in the work of separation by 0.07 eV on average (8% of the mean size, and at most 0.18 eV). Harder searches on other potentials found a form over 0.05 eV lower, in the bulk or at the interface, in none of 20 random cases, and on the faces in 4 of 20. None of those tests had a compound wire or SiO2. ", "lab_check": "Too few measurements could be compared to pass or fail our segregation energies at interfaces. Against the only one, a loosely measured enthalpy at Al's interface with Al₂O₃, r²SCAN bound the guest too weakly, by 57% of the measured size.", "clean_interface": {"method": "r²SCAN", "surface_cells_of_wire_and_partner": [3, 15], "angle_between_their_shortest_lattice_vectors_deg": 15.0, "wire_strain_percent": 0, "partner_principal_strains_percent": [0.1, -3.6], "wire_thickness_A": 12.4, "partner_thickness_A": 9.3, "wire_atoms_in_a_full_layer": 18, "wire_atoms_added_at_the_interface": 0, "wires_outer_layers": [{"atoms": 18, "spacing_from_the_partners_first_layer_A": 2.48}], "pairs_across_the_interface": {"Al-Ti": {"shortest_A": 2.63, "within_3.37_A": {"pairs_per_nm2": 43.5, "mean_A": 2.87}}, "Cu-Ti": {"shortest_A": 2.8, "within_3.5_A": {"pairs_per_nm2": 5.6, "mean_A": 2.9}}}, "work_of_separation_J_m2": 3.29, "parted_face": "The faces keep the interface's own arrangement or number of atoms, so they aren't both perfect.", "work_of_adhesion_against_a_perfect_face_J_m2": 3.26, "work_of_parting_one_layer_within_the_wire_J_m2": 2.17, "partner": "Every layer of it has distorted, by 0.51 to 0.76 Å.", "doubts": ["Some of these results are doubtful; see the notes after them."], "found_by": "learned potentials' searches over translations and the number of the wire's formula units, with the lowest forms relaxed in r²SCAN. The orientation and termination were chosen, and the interface was kept sharp.", "notes_on_the_results": {"doubts": ["It has an electronic state 0.10 eV a cell below the one in which it was relaxed."]}}, "doubts": ["Some of these results are doubtful; see the notes after them."], "in_the_perfect_crystal": [{"form": "in place of Al", "r²SCAN": {"site_without_the_guest": {"neighbours": "4 Cu at a mean 2.56 Å and 11 Al at a mean 3.04 Å", "Voronoi_volume_A3": 15.6}, "guest_to_neighbours_A": {"Cu": [2.66, 2.66, 2.67, 2.67], "Al": [2.69, 2.89, 2.89, 2.96, 2.96, 2.97, 2.97, 3.11, 3.11, 3.29, 3.29]}, "guest_Voronoi_volume_A3": 15.9, "largest_move_of_the_host_A": 0.15, "guest_Bader_charge_e": 1.14, "guest_Hirshfeld_moment_muB": 0.0}, "PBEsol": {"guest_Hirshfeld_moment_muB": 0.0}, "RPBE": {"guest_Hirshfeld_moment_muB": 0.0}}], "at_the_interface": [{"form": "in place of Al, 3.3 Å from the plane", "such_places_per_nm2": 0.93, "r²SCAN": {"site_without_the_guest": {"neighbours": "4 Cu at a mean 2.56 Å and 11 Al at a mean 3.05 Å", "Voronoi_volume_A3": 15.7}, "guest_to_neighbours_A": {"Cu": [2.56, 2.6, 2.62, 2.66], "Al": [2.8, 2.87, 2.9, 2.91, 2.91, 3.0, 3.11, 3.17, 3.17, 3.23, 3.25]}, "guest_Voronoi_volume_A3": 15.8, "largest_move_of_the_host_A": 0.14, "guest_Hirshfeld_moment_muB": 0.02, "segregation_energy_eV": -0.19}, "PBEsol": {"guest_Hirshfeld_moment_muB": 0.0}, "RPBE": {"guest_Hirshfeld_moment_muB": 0.0}}, {"form": "in place of Al, 3.4 Å from the plane", "such_places_per_nm2": 0.93, "r²SCAN": {"site_without_the_guest": {"neighbours": "4 Cu at a mean 2.64 Å and 11 Al at a mean 3.01 Å", "Voronoi_volume_A3": 15.7}, "guest_to_neighbours_A": {"Cu": [2.65, 2.68, 2.68, 2.73], "Al": [2.73, 2.78, 2.87, 2.98, 3.0, 3.07, 3.07, 3.07, 3.08, 3.14, 3.2]}, "guest_Voronoi_volume_A3": 15.9, "largest_move_of_the_host_A": 0.33, "guest_Hirshfeld_moment_muB": 0.04, "segregation_energy_eV": -0.17}}, {"form": "in place of Al, 3.4 Å from the plane", "such_places_per_nm2": 0.93, "r²SCAN": {"site_without_the_guest": {"neighbours": "4 Cu at a mean 2.56 Å and 11 Al at a mean 3.04 Å", "Voronoi_volume_A3": 15.6}, "guest_to_neighbours_A": {"Cu": [2.57, 2.59, 2.64, 2.65], "Al": [2.78, 2.88, 2.89, 2.95, 2.95, 3.07, 3.09, 3.1, 3.16, 3.17, 3.2]}, "guest_Voronoi_volume_A3": 15.8, "largest_move_of_the_host_A": 0.12, "guest_Hirshfeld_moment_muB": 0.03, "segregation_energy_eV": -0.11}}, {"form": "in place of Al, 3.4 Å from the plane", "such_places_per_nm2": 0.93, "r²SCAN": {"site_without_the_guest": {"neighbours": "4 Cu at a mean 2.56 Å and 11 Al at a mean 3.04 Å", "Voronoi_volume_A3": 15.6}, "guest_to_neighbours_A": {"Cu": [2.58, 2.6, 2.63, 2.67], "Al": [2.74, 2.83, 2.85, 3.01, 3.05, 3.06, 3.06, 3.06, 3.07, 3.11, 3.16]}, "guest_Voronoi_volume_A3": 15.6, "largest_move_of_the_host_A": 0.11, "guest_Hirshfeld_moment_muB": 0.08, "segregation_energy_eV": 0.02}}, {"form": "in place of Al, 3.5 Å from the plane", "such_places_per_nm2": 0.93, "r²SCAN": {"site_without_the_guest": {"neighbours": "4 Cu at a mean 2.60 Å and 11 Al at a mean 3.02 Å", "Voronoi_volume_A3": 15.4}, "guest_to_neighbours_A": {"Cu": [2.62, 2.69, 2.71, 2.84], "Al": [2.74, 2.74, 2.75, 2.81, 2.88, 2.96, 3.08, 3.14, 3.16, 3.2, 3.36]}, "guest_Voronoi_volume_A3": 15.7, "largest_move_of_the_host_A": 0.24, "guest_Hirshfeld_moment_muB": 0.18, "segregation_energy_eV": 0.04}}, {"form": "in place of Al, 3.5 Å from the plane", "such_places_per_nm2": 0.93, "r²SCAN": {"site_without_the_guest": {"neighbours": "4 Cu at a mean 2.58 Å and 11 Al at a mean 3.03 Å", "Voronoi_volume_A3": 15.5}, "guest_to_neighbours_A": {"Cu": [2.6, 2.66, 2.68, 2.78], "Al": [2.74, 2.76, 2.82, 2.82, 2.93, 3.0, 3.09, 3.11, 3.14, 3.18, 3.31]}, "guest_Voronoi_volume_A3": 15.7, "largest_move_of_the_host_A": 0.15, "guest_Hirshfeld_moment_muB": 0.14, "segregation_energy_eV": 0.15}}, {"form": "in place of Al, 1.1 Å from the plane (the roomiest site)", "such_places_per_nm2": 0.93, "r²SCAN": {"site_without_the_guest": {"neighbours": "2 Cu at a mean 2.51 Å, 4 Al at a mean 2.81 Å and 4 Ti at a mean 2.92 Å", "Voronoi_volume_A3": 16.6}, "guest_off_that_site_A": 0.57, "guest_to_neighbours_A": {"Al": [2.58, 2.75, 2.77, 3.01], "Ti": [2.66, 2.74, 3.2], "Cu": [2.69, 2.7]}, "guest_Voronoi_volume_A3": 17.1, "largest_move_of_the_host_A": 0.53, "guest_Hirshfeld_moment_muB": 0.55, "segregation_energy_eV": 0.58}}, {"form": "in place of Al, 1.0 Å from the plane (the tightest site)", "such_places_per_nm2": 0.93, "r²SCAN": {"site_without_the_guest": {"neighbours": "2 Cu at a mean 2.48 Å, 6 Al at a mean 2.84 Å and 4 Ti at a mean 2.75 Å", "Voronoi_volume_A3": 14.2}, "guest_off_that_site_A": 0.31, "guest_to_neighbours_A": {"Cu": [2.55, 2.55], "Ti": [2.66, 2.71, 2.87, 2.96], "Al": [2.76, 2.8, 2.82, 2.87, 2.88, 3.17, 3.24]}, "guest_Voronoi_volume_A3": 15.2, "largest_move_of_the_host_A": 0.43, "guest_Bader_charge_e": 0.82, "guest_Hirshfeld_moment_muB": 0.1, "segregation_energy_eV": 0.73}}], "lowest_form": {"segregation_energy_eV": {"r²SCAN": -0.19, "PBEsol": -0.17, "RPBE": -0.17}, "agreement": "The methods agree on the sign. In r²SCAN, PBEsol and RPBE the interface binds the guest. They span 0.02 eV, or 11% of the largest."}, "cohesion": {"method": "The cell is parted between its two materials by 13 Å of vacuum, with a dipole correction, and relaxed. The change in the work of separation is the guest's energy on the faces less that in its lowest form at the interface (Rice and Wang's measure), so a positive one strengthens it and a negative one embrittles it. This is ideal brittle parting, with no plasticity, and it matters only as far as the guest gathers there. r²SCAN relaxed 4 of the potential's forms on the faces. The two materials stay joined at the cell's second interface.", "lab_check": "This sort missed its lab check, of the sign of a guest's effect on adhesion. With the guest in the lowest form that counted on either face, r²SCAN (in some cases r²SCAN+rVV10) had the right sign in 12 of 13 cases where it lowers a measured adhesion, and in 6 of 11 where it raises one (3 of 11 before we found values on oxides' faces unsound, and stopped counting them). With the guest kept on the wire's face those were 9 of 13 and 9 of 11. Most of the measurements are loose, and a bare face can be far more reactive than a real one.", "doubts": ["Some of these results are doubtful; see the notes after them."], "with_the_guest_on_the_face_of_the_wire": {"form": "in place of Al, 2.1 Å beneath the outermost plane of the face of CuAl2", "r²SCAN": {"site_without_the_guest": {"neighbours": "4 Cu at a mean 2.58 Å and 11 Al at a mean 3.00 Å", "Voronoi_volume_A3": 15.1}, "guest_to_neighbours_A": {"Cu": [2.6, 2.61, 2.63, 2.63], "Al": [2.75, 2.79, 2.86, 2.91, 2.91, 3.07, 3.07, 3.08, 3.11, 3.18, 3.2]}, "guest_Voronoi_volume_A3": 15.5, "largest_move_of_the_host_A": 0.3, "guest_Hirshfeld_moment_muB": 0.01, "change_in_work_function_eV": 0.02, "segregation_energy_eV": 0.08}, "PBEsol": {"guest_Hirshfeld_moment_muB": 0.0}, "RPBE": {"guest_Hirshfeld_moment_muB": 0.0}, "change_in_work_of_separation_eV_per_guest": {"r²SCAN": 0.28, "PBEsol": 0.28, "RPBE": 0.26}, "at_this_coverage": {"r²SCAN": {"J_m2": 0.04, "percent_of_the_clean_work": 1.3}}, "agreement": "The methods agree on the sign. In r²SCAN, PBEsol and RPBE it raises the work of this parting, which may not be the easiest. They span 0.02 eV, or 7% of the largest."}, "with_the_guest_on_the_face_of_the_other_material": "No form there counted, so there's no value, though that parting may be the easier one.", "notes_on_the_results": {"doubts": ["In r²SCAN, PBEsol and RPBE, on the faces, the cell without the guest is magnetic, and the guest can change its moments.", "The clean CuAl2 parts more easily within itself, so this isn't where the joint would break, and its own atoms may also gain by staying on the other face.", "So its faces are metastable, and the value of a guest that disturbs them is unsure by up to about 0.3 eV."]}}, "structure": {"about": "The lowest form at the interface, relaxed in r²SCAN, in Å, from the guest outwards. The interface is normal to z.", "cell": [[6.001, 6.001, 0.0], [-12.001, 6.001, 0.0], [-1.724, -0.366, 21.631]], "atoms": "Ti 0.00 0.00 0.00; Cu -1.09 -2.01 1.16; Cu 1.99 1.02 -1.33; Cu 2.12 0.93 1.22; Cu -1.13 -1.97 -1.39; Al -2.00 1.95 -0.14; Al 0.92 -1.00 -2.52; Al -1.95 0.17 2.13; Al 1.36 -1.59 2.02; Al -0.05 1.98 2.13; Al 0.89 -2.84 -0.36; Al 2.94 -1.01 -0.21; Al -0.08 1.94 -2.50; Al 0.96 3.02 -0.16; Al -1.99 0.05 -2.54; Al -3.08 -1.01 -0.13; Ti -0.46 -1.68 3.93; Cu 1.94 1.00 -3.74; Cu -4.07 1.03 1.09; Ti 1.76 0.52 3.93; Cu -1.18 4.08 1.07; Cu -1.10 4.02 -1.38; Cu -4.06 0.98 -1.41; Cu -1.11 -1.96 -3.81; Al 3.92 2.06 -0.23; Al 3.85 -0.59 2.45; Al 3.99 0.04 -2.60; Al -0.74 -4.22 2.12; Al -0.18 -4.02 -2.65; Ti -0.98 1.07 4.60; Al 2.84 -2.92 -2.62; Al -3.13 -2.91 2.32; Al 2.85 3.08 -2.58; Al 0.04 -0.07 -4.99; Al -3.11 3.02 -2.59; Cu 1.73 -4.75 0.97; Al 3.41 -3.34 2.21; Al -3.57 3.39 1.92; Ti -3.15 -0.89 4.34; Ti 0.99 3.16 4.34; Cu 1.86 -4.94 -1.42; Cu 4.91 -2.02 -1.42; Cu -1.04 3.95 -3.78; Al -1.94 1.88 -4.87; Cu 5.10 -2.12 0.96; Cu -4.02 0.94 -3.83; Al -5.08 -1.06 2.23; Ti -1.51 3.92 3.83; Ti 2.79 -2.15 4.56; Al 2.88 -1.18 -4.85; Al 4.00 -4.13 -0.32; Al -5.03 -1.05 -2.61; Al 5.79 0.08 -0.30; Ti 1.36 -4.25 3.77; Ti -3.91 1.77 3.97; Al -5.00 3.02 -0.36; Al 0.90 -2.99 -4.99; Al -3.19 5.03 -0.29; Al 0.95 2.89 -5.18; Al -6.04 -0.03 -0.23; Al -3.14 -1.11 -5.11; Ti -2.04 -3.67 4.81; Cu 2.13 0.73 -6.09; Cu 4.95 -2.03 -3.79; Cu 1.89 -5.02 -3.80; Al 3.96 2.00 -4.86; Cu -0.99 -1.99 -6.27; Ti 0.48 -0.17 6.64; Al -6.23 1.47 2.09; Al -6.12 1.90 -2.64; Ti 0.72 -2.79 6.33; Al 6.61 -0.55 2.22; Ti -1.70 -1.66 6.59; Ti 5.36 0.14 4.55; Ti 1.95 1.99 6.59; Ti -2.93 0.79 6.53; Ti -0.63 3.07 6.50; Ti 5.56 -2.52 3.87; Ti 3.21 -0.36 6.47; Al -1.33 0.61 -7.15; Cu -1.17 3.99 -6.16; Ti -5.68 -0.19 4.82; Al 3.93 -4.06 -4.92; Cu -4.01 1.06 -6.25; Al 6.98 -1.06 -2.62; Al -5.03 2.97 -4.93; Al -3.11 4.97 -4.92; Ti -4.02 4.73 4.49; Al 5.85 0.00 -4.99; Al -6.11 0.03 -4.98; Cu 0.61 -0.73 -8.00; Cu 1.85 -4.97 -6.18; Cu 4.89 -2.06 -6.19; Ti -4.39 -1.43 6.97; Ti -3.26 3.41 6.90; Al 1.42 1.67 -8.10; Al -8.04 0.06 -2.60; Ti 1.84 -5.27 6.43; Cu 4.00 1.87 -7.29; Al 0.45 -3.24 -7.95; Al 3.13 -0.57 -7.99; Ti -5.39 1.93 6.43; Ti 3.99 -3.72 6.85; Ti -1.02 1.25 8.65; Ti 5.67 -1.55 6.56; Al -2.28 -1.82 -8.34; Al -8.60 -0.09 2.23; Al -5.00 -1.17 -7.29; Ti 5.24 1.12 7.13; Cu -0.46 3.25 -8.37; Al -2.82 2.74 -8.11; Ti 2.52 -2.22 8.46; Ti -7.94 1.20 4.42; Cu -3.47 0.33 -8.49; Ti 2.15 0.38 9.00; Ti -0.09 -1.90 9.11; Al 3.73 -3.84 -7.67; Ti -2.59 -0.79 9.08; Ti 1.09 2.81 9.08; Ti -2.28 -3.44 8.80; Al -1.97 5.32 -8.10; Ti -3.69 1.62 9.11; Ti -1.41 3.93 9.06; Ti -0.95 1.03 -9.90; Al -5.46 1.93 -8.25; Al 5.65 0.28 -8.36; Ti 1.08 -4.36 9.07; Ti -7.74 -0.47 6.55; Cu 5.11 -2.09 -8.52; Al 7.29 -1.43 -7.10; Ti 4.67 -0.78 9.13; Ti -5.87 0.15 8.55; Ti -0.24 -1.84 -10.32; Ti 2.49 -2.57 -9.95; Ti 1.81 0.30 -10.54; Ti 1.23 3.03 -10.34; Ti 4.01 1.92 -9.96; Ti -6.20 2.82 8.94; Ti -3.85 1.76 -10.57; Ti -1.75 3.93 -10.63; Ti 4.42 -0.79 -10.58; Ti 7.37 -1.03 8.79; Ti -5.68 -0.31 -10.06; Cu 7.98 0.78 -8.49; Ti -4.66 -1.19 10.80; Ti 3.60 -5.36 -10.38; Ti -8.46 0.44 9.06; Ti 7.55 -1.52 -9.89; Ti 5.48 -3.26 -10.80; Ti 6.71 1.55 -10.69"}, "notes_on_the_results": {"doubts": ["In r²SCAN, at the interface, the cell without the guest is magnetic, which may be an artefact."]}, "run_times": ["relaxations with the learned potential PET-MAD, which propose the guest's sites, 3 runs (96 to 150 atoms): 72 to 345 s each on 16 vCPUs (AMD EPYC, Intel Xeon).", "r²SCAN relaxation, 5 runs (96 to 150 atoms): 84 to 1,610 s each on 8 vCPUs (AMD EPYC, Intel Xeon).", "r²SCAN single point, with a search for lower electronic states, in the DFT code (96 atoms): 375 s on 8 vCPUs (AMD EPYC).", "r²SCAN single point, with a search for lower electronic states, in the DFT code, 2 runs (96 to 150 atoms): 397 to 2,812 s each on 16 vCPUs (AMD EPYC, Intel Xeon).", "PBEsol stresses of the perfect crystal, for its lattice, in the DFT code (6 atoms): 51 s on 16 vCPUs (AMD EPYC).", "PBEsol single point, with a search for lower electronic states, in the DFT code, 2 runs (96 atoms): 158 to 455 s each on 8 vCPUs (AMD EPYC, Intel Xeon).", "RPBE stresses of the perfect crystal, for its lattice, in the DFT code (6 atoms): 49 s on 16 vCPUs (AMD EPYC).", "RPBE single point, with a search for lower electronic states, in the DFT code, 2 runs (96 atoms): 138 to 198 s each on 8 vCPUs (AMD EPYC, Intel Xeon).", "r²SCAN relaxation, in which at least one calculation stopped for want of memory, 14 runs: 315 to 2,021 s each on 8 vCPUs (AMD EPYC, AMD EPYC 9755, Intel Xeon).", "r²SCAN relaxation, 9 runs (150 atoms): 827 to 3,100 s each on 16 vCPUs (AMD EPYC, Intel Xeon).", "r²SCAN single point, with a search for lower electronic states, in the DFT code, 17 runs (150 atoms): 54 to 157 s each on one H100.", "r²SCAN relaxation, 11 runs (150 atoms): 27 to 88 s each on one H100.", "PBEsol single point, with a search for lower electronic states, in the DFT code, 3 runs (150 atoms): 24 to 90 s each on one H100.", "PBEsol single point, with a search for lower electronic states, in the DFT code (150 atoms): 480 s on 16 vCPUs (AMD EPYC).", "RPBE single point, with a search for lower electronic states, in the DFT code, 3 runs (150 atoms): 30 to 112 s each on one H100.", "RPBE single point, with a search for lower electronic states, in the DFT code (150 atoms): 1,180 s on 16 vCPUs (Intel Xeon).", "r²SCAN single point, with a search for lower electronic states, in the DFT code (150 atoms): 88 s on one H200.", "PBEsol single point, with a search for lower electronic states, in the DFT code (150 atoms): 78 s on one H200.", "RPBE single point, with a search for lower electronic states, in the DFT code (150 atoms): 129 s on one H200."]}